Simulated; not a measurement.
{"formula": "KMgPO4·6H2O", "space_group": "Pmn2_1", "property": "effective masses", "method": {"name": "r²SCAN+rVV10 without spin–orbit coupling or phonons, as the bare bands' conductivity masses, averaged over each edge's carriers at 300 K", "program": "The DFT code and BoltzTraP2 26.3.1", "known_error": "We have no test on bands as narrow as its holes', whose masses depend strongly on the functional, and whose real carriers often hop as small polarons, while in our tests the electrons' masses of 12 semiconductors were 8% off HSE06's."}, "notes": ["The layers lie in the ac plane.", "A carrier's mass is the harmonic mean over directions.", "The distance to the next band is the least at one k-point, among the states within 0.1 eV of the edge.", "A density-of-states mass gives the effective density of states at 300 K, and can lie under the conductivity mass where a band isn't parabolic.", "Values are capped at 50 mₑ. A heavier mass is only rough, and the interpolation's noise can make it far too light.", "Coordinates of k are in the reciprocal axes of the conventional cell.", "The remaining notes are on the crystal's structure and ground state.", "The gap in r²SCAN+rVV10 is typically 20 to 30% too narrow, by our tests."], "values": {"electron_mass_mₑ": 0.52, "electron_masses_by_direction_mₑ": {"along a": 0.52, "along c": 0.52, "along b": 0.53}, "electron_mass_within_layers_mₑ": 0.52, "electron_density_of_states_mass_mₑ": 0.52, "effective_density_of_conduction_states_at_300_K_per_cm3": 9.3e+18, "conduction_bottom_at": "Γ", "distance_to_the_next_conduction_band_eV": 1.16, "hole_mass_mₑ": 19, "hole_masses_by_direction_mₑ": {"along b": 8.8, "along c": 41, "along a": "over 50"}, "hole_mass_within_layers_mₑ": 46, "hole_density_of_states_mass_mₑ": 17, "effective_density_of_valence_states_at_300_K_per_cm3": 1.7e+21, "valence_top_at": "near k = (0.26, 0.5, 0.02)", "distance_to_the_next_valence_band_eV": 0.0}, "structure": {"cell": {"a": 6.814, "b": 6.1, "c": 11.001}, "sites": [["K", "2a", 0, 0.1338, 0.0066], ["Mg", "2a", 0, 0.1191, 0.3537], ["H", "2a", 0, 0.6682, 0.3883], ["H", "2a", 0, 0.7698, 0.5212], ["H", "4b", 0.1181, 0.5018, 0.2352], ["H", "4b", 0.204, 0.2864, 0.5458], ["H", "4b", 0.1757, 0.6782, 0.9251], ["H", "4b", 0.1783, 0.8824, 0.7085], ["H", "4b", 0.2497, 0.1297, 0.7192], ["P", "2a", 0, 0.5002, 0.7277], ["O", "2a", 0, 0.4365, 0.275], ["O", "2a", 0, 0.5179, 0.8669], ["O", "2a", 0, 0.7316, 0.6693], ["O", "2a", 0, 0.8065, 0.4331], ["O", "4b", 0.186, 0.3791, 0.6841], ["O", "4b", 0.206, 0.0241, 0.2286], ["O", "4b", 0.2288, 0.2206, 0.4646]], "relaxed_in": "r²SCAN+rVV10", "starting_structure": "a measured one from the Crystallography Open Database"}, "ground_state": {"method": "r²SCAN+rVV10", "program": "dft", "energy_above_hull_meV_per_atom": 0, "magnetic_order": "none"}, "notes_on_the_results": {"notes": ["Holes, whose edge lies at a point near k = (0.26, 0.5, 0.02): 8.85 mₑ along b, 41.2 along c and 52 along a, with a harmonic mean of 19.2. Within the layers the mass runs from 41.2 mₑ along c to 52 along a, with a harmonic mean of 45.9, or 45.2 with the heavier counted as 50. Their density-of-states mass, with all bands and valleys, is 16.8 mₑ. At the edge's own wavevector, the next band lies 0.02 eV lower. Among the states within 0.1 eV of the edge, that vertical distance falls to zero."]}, "run_times": {"this_property": ["r²SCAN+rVV10 single point with band energies, 6 runs (50 atoms, 24 k-points): from 9 s (bands at 1 k-point) to 89 s (bands at 320 k-points) on 16 vCPUs (AMD EPYC), summing to 5.0 min.", "BoltzTraP2, band interpolation and Boltzmann transport (50 atoms, 7 bands, 246 irreducible k-points): 3 s on 4 vCPUs (Intel Xeon).", "Together these used 80 vCPU-minutes."]}}